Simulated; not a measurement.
{"formula": "RhTe2", "space_group": "P-3m1", "property": "electron–phonon coupling and superconductivity", "method": {"name": "Harmonic phonons and their coupling to the electrons by linear response in r²SCAN, without spin–orbit coupling, and then the isotropic Eliashberg equations, with an assumed μ* of 0.13, the conventional value (arXiv:cond-mat/9604124), which we take at the phonons' root mean square energy", "program": "dft", "known_error": "In our tests on 39 superconductors it gave 0.3 to 5.5 times the measured transition temperature, and typically 1.3 times, on 20 its λ was typically 1.5 times the value inferred from experiment, and a few metals that hardly superconduct, or don't, got transitions of up to 12 K."}, "notes": ["The mesh of phonons stands for a supercell 12 Å wide. The electrons' smearing of 0.4 eV, with which the phonons were calculated, can hide a weak charge-density wave. For the sums over the Fermi surface, the phonons and their coupling were interpolated onto a much denser mesh.", "Our own script gets the gap at 0 K, which is Δ and not 2Δ, from the isotropic transition by Mitrović's fit, the coherence length from that gap, and the penetration depth from λ and the plasma energy, as means over directions for a crystal without defects.", "The remaining notes are on the crystal's structure and ground state.", "A real form can lie above another if it is made at high pressure or temperature. DFT can also misrank two forms, as r²SCAN puts rutile above anatase, and hcp Co above bcc."], "caution": "Some of these results are doubtful; see the notes after them.", "values": {"electron_phonon_coupling_lambda": 0.85, "lambda_by_the_element_that_moves": {"Rh": 0.26, "Te": 0.59}, "three_lowest_branches_share_of_lambda_percent": 68, "most_strongly_coupled_share_of_the_zone_that_gives_half_of_lambda_percent": 29, "superconducting_temperature_K": 3.9, "superconducting_temperature_at_other_mu_star_K": {"0.10": 5.0, "0.16": 3.0}, "superconducting_temperature_anisotropic_K": 4.1, "superconducting_temperature_by_mcmillans_formula_K": 4.3, "superconducting_temperature_by_allen_and_dynes_formula_K": 4.5, "superconducting_gap_meV": 0.63, "gap_spread_percent": 37, "london_penetration_depth_nm": 54, "coherence_length_nm": 120, "sommerfeld_coefficient_with_phonon_enhancement_mJ_per_K2_per_mol_of_formula_units": 7.5, "states_of_both_spins_at_fermi_level_per_eV_per_atom": 0.57, "plasma_energy_eV": 5.0, "root_mean_square_fermi_speed_1e6_m_per_s": 0.64, "coupling_weighted_logarithmic_mean_phonon_energy_meV": 8.5, "coupling_weighted_root_mean_square_phonon_energy_meV": 12, "lambda_times_mean_square_phonon_energy_meV2": 130, "phonon_energy_below_which_half_of_lambda_lies_meV": 8.1, "highest_phonon_energy_meV": 24}, "measured": ["Measured on RhTe2 (pyrite type, Pa-3): superconducting temperature 1.51 K (low-temperature modification).", "Measured on Te2Rh (Pa-3): superconducting temperature 1.5 K."], "structure": {"cell": {"a": 3.922, "c": 5.405}, "sites": [["Rh", "1a", 0, 0, 0], ["Te", "2d", "1/3", "2/3", 0.254]], "relaxed_in": "r²SCAN+rVV10", "starting_structure": "a calculated one from the Materials Project"}, "ground_state": {"method": "r²SCAN+rVV10", "program": "dft", "energy_above_hull_meV_per_atom": 38, "magnetic_order": "none"}, "notes_on_the_results": {"notes": ["The values aren't for the structure given, but for the one to which it relaxes again in r²SCAN without dispersion forces, where its volume is 3.0% larger.", "The density of states is averaged over much less than 0.1 eV, and a mean over that range differs from it.", "The anisotropic transition temperature is from equations that let the gap vary over the Fermi surface, and follow the density of states away from the Fermi level. At a quarter of that temperature, the middle 90% of the states at the Fermi level have gaps of 0.51 to 0.75 meV, a spread of 37% of their mean.", "With an eighth of the points on the mesh for the Fermi surface, λ comes out within 1%, and the transition within 0.1 K. The full mesh's density of states is within 3% of the converged one. The phonons' own mesh wasn't refined. At q = (0.5, 0, 0) and q = (0.5, 0, 0.5) in the reciprocal axes of the cell that is given, where a distortion would double the primitive cell, the phonons are merely interpolated, so an instability there could be missed.", "The remaining notes are on the crystal's structure and ground state.", "The crystal lies 38 meV per atom above another structure of this formula, one built by analogy with a form of IrTe₂, in space group C2/m."]}, "run_times": {"this_property": ["r²SCAN single point (3 atoms, 144 k-points): 3 s on 4 vCPUs (Intel Xeon 6975P-C).", "r²SCAN relaxation, 2 runs (3 atoms): 16 s (700 k-points, 6 steps) and 25 s (3,468 k-points, 5 steps) on 4 vCPUs.", "r²SCAN DFPT electron–phonon coupling with its ground state, Boltzmann resistivity and Eliashberg equations (3 atoms, 486 k-points, 18-point q-mesh, 9,216-point fine k- and q-mesh): 8.3 min on 16 vCPUs (AMD EPYC).", "Together these used 2.3 vCPU-hours."]}}